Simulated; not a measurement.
{"formula": "Pd2AuSn4", "space_group": "C2/m", "property": "optical response and colour of a metal", "method": {"name": "r²SCAN", "program": "dft", "known_error": "In our tests on 21 metals, its reflectance near 633 nm missed the measured one by 4 percentage points in the median, but by 19 to 28 in copper, TiN and AuAl₂, and in an earlier test by 38 in VN."}, "notes": ["The spectrum is that of independent particles, without local fields or spin–orbit coupling. The free electrons' damping isn't calculated, but taken as 0.1 eV. The transitions between bands are smeared by 0.1 eV, and their lifetimes, which would smooth peaks and dips, are left out.", "A reflectance is a flat surface's at normal incidence, and the colour is that of its mirror reflection in daylight. They and ε are means over polarisations. The film is free-standing and has that mean ε, and the sunlight is AM1.5G. The sphere is far smaller than the wavelength, and a value for a range is a mean over photon energy.", "The lowest plasmon is taken as the first energy at which ε₁ rises through zero with an ε₂ under 2, or under 5 if that zero is sharp. The strongest peak of energy loss can lie far higher. Over 8 eV ε₁ often grazes zero, so the plasmon can be many eV wide, and another zero could have counted. Its energy hasn't been tested against measurement."], "structure": {"cell": {"a": 13.089, "b": 4.023, "c": 6.699, "beta": 118.55}, "sites": [["Pd", "4i", 0.2518, 0, 0.2919], ["Au", "2a", 0, 0, 0], ["Sn", "4i", 0.1043, 0, 0.4749], ["Sn", "4i", 0.3593, 0, 0.0339]], "relaxed_in": "r²SCAN", "starting_structure": "a calculated one from the Alexandria database"}, "values": {"unscreened_plasma_energy_of_free_electrons_eV": 6.07, "least_unscreened_plasma_energy_over_polarisations_eV": 4.68, "polarisation_of_plasmon_and_onset": "in the direction in which the crystal conducts best", "lowest_plasmon_eV": 13.53, "interband_onset_eV": null, "reflectance_percent": {"450 nm": 65, "550 nm": 69, "633 nm": 70, "650 nm": 70}, "permittivity_at_633_nm": {"ε1": -13, "ε2": 25}, "interband_ε2": {"0.5 eV": 67, "0.75 eV": 47, "1 eV": 38, "1.25 eV": 35, "1.5 eV": 32, "2 eV": 24, "3 eV": 11, "5 eV": 5.2}, "plasmonic_quality_−ε1/ε2_at_633_nm": 0.53, "colour_CIELAB": {"L*": 86, "a*": 0, "b*": 3, "C*": 3}, "sunlight_absorbed_by_an_opaque_piece_percent": 29, "daylight_through_a_10_nm_film_percent": 19, "width_of_hyperbolic_range_eV": 0.0, "absorption_of_a_small_sphere_in_water_um2_per_um3": {"400 to 700 nm": 14, "700 to 1350 nm": 3.4}, "mean_interband_ε2_from_800_to_2500_nm": 42}, "ground_state": {"method": "r²SCAN", "program": "dft", "energy_above_hull_meV_per_atom": 49, "magnetic_order": "none"}, "notes_on_the_results": {"notes": ["The free electrons' plasma energy is 6.07 eV (7.1 along b, 6.2 at 18° from c and 4.7 at 46° from a). The plasmon is given for light polarised in the direction in which the crystal conducts best. With the transitions between bands, the lowest plasmon lies at 13.53 eV, where that polarisation's ε₁ rises through zero and ε₂, with the free electrons' part, is 1.1.", "For light polarised in the direction in which the crystal conducts best, the ε₂ of the transitions between bands is already over 1 at 0.3 eV, the lowest energy that is looked at, so no onset is given. A clear window, in which it stays under 1 just above the plasmon, is looked for only where the plasmon lies under 5 eV.", "At 633 nm, depending on the polarisation, the reflectance runs from 65 to 74%, a contrast of 10 points by the unrounded values.", "The absorption of a small sphere of it in water has no strong, clear peak between 0.5 and 5 eV, but rises to 103 μm² per μm³ by 5 eV. The sphere's plasmon needs ε₁ near −3.5 and a small ε₂.", "From 0.91 eV to 1.12 eV, ε₁ is negative for one polarisation and positive for another. But to count as hyperbolic it has to be larger in size than ε₂ in both, and no such range is 0.05 eV wide. Within that stretch it comes nearest at 1.00 eV, where ε is −42 + 40i along b and 3.6 + 42i at 40° from a.", "The remaining notes are on the crystal's structure and ground state.", "The crystal lies 49 meV per atom above another structure of this formula, one built by analogy with a form of Ni₂AuSn₄, in space group R-3m."]}, "run_times": {"this_property": ["r²SCAN single point with independent-particle optics (7 atoms, 384 k-points, 113 bands, k·p interpolation between the k-points): 3.9 min on 4 vCPUs (Intel Xeon)."]}}